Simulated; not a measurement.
{"formula": "C16H26Cl2CoN2O2", "space_group": "P-1", "property": "magnetic ground state among collinear orders", "method": {"name": "r²SCAN+rVV10", "program": "dft", "known_error": "On insulators without a U in our tests, it told rightly whether a magnet has a net moment or is an antiferromagnet in 124 of 135, missed measured ordered moments by 0.4 μB on average, and gave an order to 9 of 22 that really have none. Its competing phases and elements may have used any of our builds. Put on one zero, their energies agreed within 0.13 meV per atom in nine of ten, but about one magnetic run in fifty ended in another state."}, "notes": ["The moments are spins alone, and a site's is that within a sphere whose radius is about 0.4 of its atom's shortest bond.", "Without a U, the gap in r²SCAN+rVV10 of a compound with moments on an open d shell can be several times too narrow."], "caution": "Some of these results are doubtful; see the notes after them.", "values": {"magnetic_order": "ferromagnetic", "kind_of_order_is_decided_in_this_method": false, "net_moment_μB_per_formula_unit": 3.0, "magnetisation_T": 0.08, "site_moments_μB": {"Co": 2.54, "Cl": 0.04}, "list_of_orders": [{"order": "spins opposed in all of the Co–Co pairs at 5.73 Å, all at 6.69 Å and all at 12.05 Å", "energy_meV_per_magnetic_atom": -0.7}, {"order": "spins opposed in all of the Co–Co pairs at 5.73 Å, all at 6.69 Å and none at 12.05 Å", "energy_meV_per_magnetic_atom": -0.7}, {"order": "spins opposed in none of the Co–Co pairs at 5.73 Å, all at 6.69 Å and all at 12.05 Å", "energy_meV_per_magnetic_atom": -0.5}, {"order": "spins opposed in none of the Co–Co pairs at 5.73 Å, all at 6.69 Å and none at 12.05 Å", "energy_meV_per_magnetic_atom": -0.5}, {"order": "parallel spins", "energy_meV_per_magnetic_atom": 0}]}, "structure": {"cell": {"a": 5.732, "b": 6.688, "c": 12.047, "alpha": 87.43, "beta": 82.89, "gamma": 72.53}, "sites": [["N", "2i", 0.2278, 0.7437, 0.0906], ["H", "2i", 0.0214, 0.7562, 0.5311], ["H", "2i", 0.1177, 0.3894, 0.7938], ["H", "2i", 0.0965, 0.7644, 0.7665], ["H", "2i", 0.2033, 0.6139, 0.0581], ["H", "2i", 0.2169, 0.385, 0.587], ["H", "2i", 0.3596, 0.8887, 0.4414], ["H", "2i", 0.3478, 0.5872, 0.825], ["H", "2i", 0.4037, 0.747, 0.0657], ["H", "2i", 0.3605, 0.2603, 0.3004], ["H", "2i", 0.3825, 0.9075, 0.6385], ["H", "2i", 0.4335, 0.8757, 0.8881], ["H", "2i", 0.4623, 0.8775, 0.2359], ["H", "2i", 0.4656, 0.6313, 0.6223], ["Co", "1a", 0, 0, 0], ["C", "2i", 0.0134, 0.3311, 0.741], ["C", "2i", 0.0658, 0.7513, 0.441], ["C", "2i", 0.068, 0.3273, 0.6255], ["C", "2i", 0.1779, 0.7426, 0.209], ["C", "2i", 0.2553, 0.826, 0.3905], ["C", "2i", 0.3128, 0.8212, 0.275], ["C", "2i", 0.2846, 0.7409, 0.7844], ["C", "2i", 0.4535, 0.7567, 0.6799], ["O", "2i", 0.2693, 0.9012, 0.8635], ["Cl", "2i", 0.2311, 0.237, 0.0441]], "relaxed_in": "r²SCAN+rVV10", "starting_structure": "a measured one from the Crystallography Open Database"}, "ground_state": {"method": "r²SCAN+rVV10", "program": "dft", "energy_above_hull_meV_per_atom": 126}, "notes_on_the_results": {"notes": ["By their coarse meshes of k-points, the list's energies can be several meV off.", "The lowest orders that were compared lie within 1 meV per magnetic atom of each other, so in this method the crystal would order only below about 10 K, if at all, unless other pairs of spins couple more strongly.", "Its volume ends 5% smaller than in the measured structure from which it began. The calculation leaves out thermal and zero-point expansion.", "The magnetic order is undecided, since the lowest states are too close to rank with confidence. One of them has opposed spins and no net moment, and the values are for another.", "No state is clearly lower than this one, of those found from nine collinear starts. The list's distances and energies, per Co, are from rougher runs with fewer k-points, on the structure relaxed from parallel spins. With the full k-points, and relaxed only where that promised a gain, the best other state lies 0.7 meV per Co lower. That is so slight that parallel spins are shown by convention. The gap depends on the order: in r²SCAN+rVV10 and on the same k-points, another state, with opposed spins and no net moment, has a gap that is 0.10 eV wider. The list leaves out further states, from −0.2 up.", "Other spin states of Co were relaxed from the one that is given, of a net 3 μB per Co, with any net moment held. They kept its symmetry, so another distortion could lower them. The state of 1 μB lies 297 meV per Co higher."]}}